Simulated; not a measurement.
{"formula": "Hg2NiPoO6", "space_group": "R-3", "property": "Bader charges", "method": {"name": "r²SCAN+U (U = 2.4 eV on Ni), with Bader's analysis of the density", "program": "our DFT code", "known_error": "In our tests on over 100 crystals, our DFT code's and VASP's mean charges of an element differed by 0.01 e in the median, and by about 0.3 e at most, in perchlorates, where our DFT code's match a calculation with all the electrons."}, "notes": ["A Bader charge is not an oxidation state: in a salt it's usually smaller, and in an alloy it also counts how the atoms share the space.", "Our own script averages the atoms' charges, and gives any maximum of the density on a bond between two like atoms of a non-metal or metalloid to those atoms.", "Electrons between the atoms, as in an electride, count as an atom's unless the density has a maximum there.", "The values leave out spin–orbit coupling.", "The remaining notes are on the crystal's structure and ground state.", "Nearly all the compounds of Po from which the hull is built are copies of like elements' compounds, so a missing competing phase is likelier than usual.", "r²SCAN+U can choose the wrong magnetic order, or give one to a crystal that really has none."], "caution": "The crystal's structure or ground state is in some doubt; see the notes after the results.", "structure": {"cell": {"a": 5.591, "c": 13.941}, "sites": [["Hg", "6c", 0, 0, 0.2506], ["Ni", "3a", 0, 0, 0], ["Po", "3b", 0, 0, 0.5], ["O", "18f", 0.0019, 0.3967, 0.2508]], "relaxed_in": "r²SCAN+U (U = 2.4 eV on Ni)", "starting_structure": "a guess, made by putting other elements into another crystal's structure, with its cell estimated from like compounds, by learned potentials and a fit to DFT's volumes"}, "values": {"mean_charges_e": {"Hg": 1.09, "Ni": 1.42, "Po": 2.91, "O": -1.09}, "mean_basin_volumes_Å3": {"Hg": 17.4, "Ni": 8.7, "Po": 11.8, "O": 11.7}}, "ground_state": {"method": "r²SCAN+U", "program": "our DFT code", "energy_above_hull_meV_per_atom": 75, "magnetic_order": "antiferromagnetic"}, "notes_on_the_results": {"notes": ["The remaining notes are on the crystal's structure and ground state.", "In its magnetic order, a distortion shifts atoms by up to 0.01 Å, which is averaged out in the structure that is given.", "The crystal comes out as a metal with its U, which suits insulators: a U favours moments, and an order of charges or orbitals that would open a gap can be missed."]}, "run_times": {"this_property": ["Our DFT code, r²SCAN+U single point with Bader charges (20 atoms, 392 k-points, spin-polarised): 1.8 min on 16 vCPUs (AMD EPYC)."]}}